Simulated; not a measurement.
{"step": "Ru(chd)* → Ru* + chd*", "abbreviations": {"chd": "1,3-cyclohexadiene, C6H8"}, "face": "RuAl(100)", "about": "Part of a network of reactions for the thermal atomic layer deposition of RuAl on itself. The slab was cut from the crystal at rev-vdW-DF2's lattice (a = 2.993 Å), and is 8.8 Å thick, with its lowest 57% of atoms held and Al outermost. In rev-vdW-DF2 it had the lowest surface energy of 8 endings of 5 low-index faces that aren't polar, each in its smallest cell, at chemical potentials midway between those of the film's equilibria with its two neighbouring solids. In rev-vdW-DF2's tests of this slab with Cl, CO and an adatom, a finer k-mesh than the energies' moved an energy of adsorption by up to 0.02 eV (0.9%), a wider cell (where the site was the same) by 0.02 eV (0.9%), and more held layers by 0.02 eV (1.2%), where the percentages are of those energies' mean size.", "method": "Plane-wave PAW DFT in our DFT code. rev-vdW-DF2 made the structures and vibrations, from starts that learned potentials proposed, and r²SCAN+rVV10, optB88-vdW and RPBE are single points on those structures. optB88-vdW is close kin to rev-vdW-DF2, so their agreement shows little, and RPBE has no dispersion, so it binds large fragments too weakly. A star marks what is adsorbed. Each fragment is alone in its cell on a clean face, where a film that grows is crowded and rough. Energies are electronic, with no zero-point energy unless they say so. The slab is Al48Ru36, with its lowest 48 atoms held, in a cell of 1.07 nm² by 27.5 Å, with a dipole correction. Its k-mesh is 2×2 shifted for structures and 3×3 for energies, which are extrapolated from a Gaussian smearing of 0.2 eV. Each energy had a search for lower electronic states. rev-vdW-DF2's also tested for a magnet, and the other methods have spin only where it found one. Wavenumbers are with the slab held still, so by the reduced mass the stretch of a bond to one of its atoms is too low, by up to about half where that atom is much the lighter. Reactants and products are each at their lowest found, and apart, from runs that aren't among those timed here. Atoms count as bonded within 1.22 times the sum of their covalent radii plus 0.1 Å, and hollows of different stacking aren't told apart.", "search": "The learned potential PET-MAD began 32 scans, and refined the lowest, which it also tried at 24 other places. Another learned potential climbed from 32 copies of the lowest tops. DFT tried 2 of the lowest paths, and a lower one may exist. Moves between sites and conformers are taken to be faster than the step. One calculator jumped between all these structures, which is the likely cause of any warning on its trajectory's energy.", "known_errors": ["Against 15 barriers of small molecules on Ru, Rh, Ir and NiAl, derived from measurements (three are those of functionals that match molecular beams, one of them RPBE), the mean absolute error was 0.41 eV (46% of the mean size) in rev-vdW-DF2, 0.50 (55%) in r²SCAN+rVV10, 0.35 (39%) in optB88-vdW and 0.16 (18%) in RPBE. On average rev-vdW-DF2 put the 7 from the gas 0.56 eV (77%) too low, the 5 splittings on the surface 0.29 eV (31%) too low and the 3 recombinations 0.28 eV (22%) too high. In rev-vdW-DF2, 29 differences between them of over 0.2 eV (0.87 on average) were 58% off, and 86% had the right sign. So rev-vdW-DF2 missed our pass mark (0.2 eV and 25%, with differences under 50% off and 85% right in sign). RPBE met it. Trends between faces are barely tested. No measured case had a halogen, a precursor or a large ligand, or was on Mo or a silicide.", "In all 26 whole reactions that were checked against tabulated enthalpies (of metal halides, carbonyls and RuO₄), all four methods put the way from the gaseous precursor to the film too far uphill, by a mean 1.6 to 1.9 eV a molecule (47% to 57% of the mean size). Their spread doesn't show this error, and how it's shared among the steps is unknown.", "A random 162 steps were searched again on PET-MAD alone, about three times as hard and from another seed. In rev-vdW-DF2 its top was over 0.1 eV lower (about 14% of a typical barrier) in 24, and that much higher in 11. Only 10 of the lower ones were converged saddles that lead to the products, and those were at most 0.5 eV lower.", "As a test of the program alone, VASP made r²SCAN+rVV10 single points on the same structures for 1099 steps of smaller fragments without spin. Its barriers differed from our DFT code's by a mean 0.004 eV (0.6% of their mean size), and by at most 0.03."], "outcome": "On the lowest proposed path DFT couldn't converge this step's saddle, so the barrier is only an estimate, which may be too high or too low. The top is no stationary point: DFT relaxed it with its reacting coordinates held where PET-MAD's path was highest, and with springs on any other bond within the adsorbate that was about to part. ", "reaction_energy_eV": {"rev-vdW-DF2": 0.91, "r²SCAN+rVV10": 1.27, "optB88-vdW": 0.73, "RPBE": 0.86, "range": "0.54 eV, 57% of their mean size (0.54 eV without RPBE)", "signs": "agree"}, "in_rev-vdW-DF2": {"apart": {"Ru(chd)*": "Ru to 4 Al and 1 Ru", "Ru*": "Ru to 4 Al and 1 Ru", "chd*": "C to 1 Al (×3)"}, "at_the_top": {"bonds_to_the_slab_Å": {"Ru1–Al(s)": [2.36, 2.48, 2.52, 2.72], "Ru1–Ru(s)": [2.98], "C14–Al(s)": [2.13]}, "own_bonds_Å": {"Ru1–C2": 2.26, "Ru1–C4": 2.37, "C2–C4": 1.44, "C4–C6": 1.38, "C6–C8": 1.5, "C8–C11": 1.53, "C2–C14": 1.51, "C11–C14": 1.55}, "bader_charge_e": -2.46, "bader_charges_e": {"Ru1": -1.49, "C2": -0.17, "C4": -0.12, "C6": -0.09, "C8": 0.04, "C11": 0.05, "C14": -0.53}, "work_function_eV": {"clean": 3.36, "with_it": 3.71}, "d_band_centre_of_the_bonded_atoms_when_clean_eV": -1.24, "largest_move_of_a_slab_atom_Å": 0.35, "wavenumbers_cm-1": "35 73 100 102 147 157 183 199 240 283 373 469 491 520 628 693 715 818 828 865 901 908 987 1020 1037 1059 1115 1133 1187 1237 1276 1294 1314 1376 1380 1435 1494 2691 2718 2838 2878 2890 2926 2940 3057"}}, "run_times": ["a search for a fragment's poses with the learned potential PET-MAD (99 atoms): 630 s on 16 vCPUs (AMD EPYC).", "a search for a step's saddles with the learned potential PET-MAD (99 atoms): 2,504 s on 16 vCPUs (AMD EPYC).", "rev-vdW-DF2 search for a saddle and its ends in our DFT code, with the learned potential PET-MAD choosing the steps (99 atoms): 2,006 s on 16 vCPUs (AMD EPYC).", "rev-vdW-DF2 relaxation of a slab in our DFT code (84 atoms): 28 s on 16 vCPUs (AMD EPYC).", "rev-vdW-DF2 single point on a slab in our DFT code, with a search for lower electronic states, 3 runs (84 to 99 atoms): 16 to 314 s each on 16 vCPUs (AMD EPYC).", "r²SCAN+rVV10 single point on a slab in our DFT code, with a search for lower electronic states, 2 runs (84 to 99 atoms): 105 to 176 s each on 16 vCPUs (AMD EPYC).", "optB88-vdW single point on a slab in our DFT code, with a search for lower electronic states, 2 runs (84 to 99 atoms): 30 to 72 s each on 16 vCPUs (AMD EPYC).", "RPBE single point on a slab in our DFT code, with a search for lower electronic states, 2 runs (84 to 99 atoms): 25 to 51 s each on 16 vCPUs (AMD EPYC).", "searches for saddles and their ends with a learned potential, and not DFT (99 atoms): 13 s on one shared H100.", "rev-vdW-DF2 force constants of an adsorbate by finite differences in our DFT code, 3 runs (99 atoms): 396 to 588 s each on 16 vCPUs (AMD EPYC)."]}